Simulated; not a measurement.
{"formula": "Ru2Ge3", "space_group": "Pbcn", "property": "point defect", "of": {"defect": "Si on Ge's site", "site": ["Ge", "8d", 0.1749, 0.0666, 0.5878]}, "method": {"name": "HSE06 supercell at one k-point, with the atoms relaxed from where r²SCAN left them after a search in PBEsol, and corrected for its size, with r²SCAN's changes of energy in a larger supercell of 160 atoms", "program": "VASP 6.6.1, with our DFT code for the band gap and the permittivities, and pydefect 0.10.1 for the correction", "known_error": "This sort of defect wasn't checked systematically, but donors' levels deeper than 0.1 eV were 0.3 eV from measured ones on average, and anion vacancies' 0.5 eV; those tests had no larger supercell and no relaxation in the hybrid."}, "notes": ["An electron that might trap itself beside it wasn't sought. Only the nearest neighbours are listed, so longer bonds may be left out. An element's sites are numbered in the order in which the structure lists them.", "The remaining notes are on the crystal's structure and ground state.", "In an intermetallic compound, boride, carbide or silicide of a transition metal, the gap in r²SCAN can be too wide as well as too narrow."], "values": {"host_band_gap_eV": 0.87, "stable_charges": [0], "transition_levels": []}, "structure": {"cell": {"a": 11.462, "b": 9.248, "c": 5.726}, "sites": [["Ru", "4c", 0, 0.0434, 0.25], ["Ru", "4c", 0, 0.5741, 0.25], ["Ru", "8d", 0.2462, 0.1877, 0.2414], ["Ge", "8d", 0.074, 0.2158, 0.9591], ["Ge", "8d", 0.1344, 0.3989, 0.4025], ["Ge", "8d", 0.1749, 0.0666, 0.5878]], "relaxed_in": "r²SCAN", "starting_structure": "a calculated one from the Materials Project"}, "ground_state": {"method": "r²SCAN", "program": "our DFT code", "energy_above_hull_meV_per_atom": 0, "magnetic_order": "none"}, "notes_on_the_results": {"notes": ["Charges from +2 to −2 were calculated, in a supercell of 80 atoms whose images lie 10.9 Å apart. There, at one mean-value k-point, away from Γ, VASP relaxed 94 defect structures with PBEsol, and then, with r²SCAN, the best at each charge that the defect held. A relaxation stops, often at its first step in the second functional, once it is predicted to gain under 4 meV more in the first or 8 meV in the second, and that gain is counted. One that runs out of steps may have up to 50 meV left. The size correction (after Kumagai and Oba) uses a static permittivity of 57 to 106 by axis, from our DFT code's perturbation theory with r²SCAN. That functional gives this crystal a direct gap of only 0.53 eV, so the permittivity is a rough one, from a coarse k-mesh that avoids the points of high symmetry. Each of three sites of Ge had its own search through the charges. The numbers here are for the site Ge3, on which the defect costs least in r²SCAN, to within 0.1 eV, in mid-gap.", "VASP then relaxed the perfect cell and one of the defect's structures in HSE06, on the same lattice. The perfect cell's atoms moved by up to 0.01 Å, which gained 0.01 eV, and the defect's structures were given the same moves beforehand. The valence-band top is the perfect cell's highest level, moved by r²SCAN's step from its k-point to the true top, and the gap of 0.9 eV is HSE06's by our DFT code.", "With r²SCAN, VASP also relaxed the states that are stable or nearly so in a larger supercell, of 160 atoms whose images lie 14.7 Å apart, and corrected them likewise. That changed their energies by 0.00 eV at 0. HSE06 wasn't run in that cell, and its energies at those charges are given the same changes.", "The defect is neutral at every Fermi level, with no level found in the gap. No positive state was found to be stable in the gap. No negative state was found to be stable in the gap.", "Counting from the valence-band top, the study from r²SCAN's energies, in the same gap, has no level in the gap.", "At a charge of 0, it has 5 Ru at 2.38 to 2.75 Å and 4 Ge at 2.75 to 2.93 Å, where Ge had 5 Ru at 2.42 to 2.79 Å and 4 Ge at 2.78 to 2.95 Å.", "The defect's own relaxation in HSE06 gained 0.00 eV at 0.", "The levels on the other sites are only for information, and are from r²SCAN's energies in the first supercell, counted from HSE06's valence-band top. On Ge1 it costs 0.07 eV more in mid-gap, and has no level in the gap. On Ge2 it costs 0.15 eV more in mid-gap, and has no level in the gap."]}, "run_times": {"this_property": ["Our DFT code, r²SCAN single point (40 atoms, 16 k-points): 32 s on 4 vCPUs (AMD EPYC).", "Our DFT code, HSE06 single point with band energies (40 atoms, 16 k-points, bands at 4 k-points): 6.2 min on 32 vCPUs (AMD EPYC).", "Our DFT code, r²SCAN single point with band energies (40 atoms, 32 k-points, bands at 4 k-points): 18 s on 16 vCPUs (AMD EPYC).", "Our DFT code, r²SCAN DFPT permittivity and Born charges with their ground state (40 atoms, 16 k-points): 25 min on 16 vCPUs (AMD EPYC).", "Our DFT code, r²SCAN DFPT Γ-point phonons with their ground state (40 atoms, 16 k-points): 6.5 h on 16 vCPUs (AMD EPYC).", "pydefect, finite-size charge corrections, 85 runs: 2 to 3 s each on 4 vCPUs (AMD EPYC), summing to 3.2 min.", "Its runs, timed or not, include those on the perfect crystal, and the semilocal search for the defect's structures."]}}